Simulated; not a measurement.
{"series": "Crystals of Ni with 2 ligands bound by 2 O", "what_changes": "the ligands, or the crystal's form", "about": "These values are gathered from the members' own records, and the series may have further members that aren't given here. A pair of members is compared in the methods that have both. The methods disagree on it if two put it in opposite orders, each by more than any stated margin, and it's otherwise too close to tell if one is within that margin. Signs are counted likewise. A percentage is null where the mean size is within the margin. Agreement between methods doesn't show that they're right.", "quantities": [{"quantity": "the static energy of sublimation, in kJ/mol", "methods_and_checks": ["Plane-wave PAW DFT in VASP 6.6.1, at 520 eV, without spin–orbit coupling. rev-vdW-DF2 relaxed the crystal, with its cell and in its starting symmetry unless a mode at Γ proved clearly unstable, and the free molecule. r²SCAN-D4, r²SCAN+rVV10 and, in all but the dearest crystals, PBE0-D4 are single points on those structures. The compound is taken to stay this crystal and to evaporate whole: melting, other crystal forms, the loss of a ligand and decomposition weren't calculated, so a value doesn't show that it can be sublimed. In a check against measurements, rev-vdW-DF2 met our marks for enthalpies and temperatures, but missed our mark for changes between like compounds. They're mostly halides, carbonyls, cyclopentadienyls and β-diketonates, with no amide or alkoxide. Some vibrations, single points and gases' shapes were redone after its first scores. On 69 measured crystals the enthalpy's mean error was 13% in rev-vdW-DF2, 13% in r²SCAN-D4, 19% in r²SCAN+rVV10 and 11% in PBE0-D4, with biases of +8%, +3%, +17% and +3%. Part of that is the measurements', as two of one compound differ by 13% on average, in the 39 that have several. In rev-vdW-DF2 the change between 92 like pairs was off by 14 kJ/mol (81% of its mean size), with the right sign in 40 of the 53 changes of 10 kJ/mol or more. On 29, the kelvins at which a measured pressure is reached were off by 8%, 12%, 8% and 12%, in that order of methods, and the pressures by a mean 1.0, 1.6, 1.0 and 1.7 powers of ten. For the 16 metal-organics, hypothetical packings included, log10 of the calculated pressure over the measured one averaged +1.2, +1.9, +0.1 and +2.4, and 9 M(acac)3's entropies of sublimation were 12 to 20% too high, which r²SCAN+rVV10's high enthalpies offset. Hypothetical packings were off by 24% in 25 enthalpies and 15% in 6 temperatures, in rev-vdW-DF2. The worst temperature, ZrBr4's, was off by -44%."], "members": [{"member": "Ni(C6H9O2)2 (C6H9O2 is CC(=O)C(C)=C(C)[O-]) in P-1, COD 4323279", "rev-vdW-DF2": 135.9, "r²SCAN-D4": 133.5, "r²SCAN+rVV10": 148.5, "PBE0-D4": 128.9}, {"member": "Ni(C11H17O2)2 (C11H17O2 is C=CCCCCC(C(C)=O)=C(C)[O-]) in P2/c, COD 4323276", "rev-vdW-DF2": 195.1, "r²SCAN-D4": 184.5, "r²SCAN+rVV10": 206.2, "PBE0-D4": 177.4}], "agreement": {"margin": 2.0, "all methods": {"on_each_member's_sign": {"agree": 2, "disagree": 0}, "on_each_pair's_order": {"agree": 1, "disagree": 0}}, "r²SCAN-D4 against rev-vdW-DF2": {"on_each_member's_sign": {"agree": 2, "disagree": 0}, "on_each_pair's_order": {"agree": 1, "disagree": 0}, "mean_difference": -6.5, "mean_absolute_difference_as_percent_of_the_mean_size": 3.9, "mean_absolute_difference_in_changes_between_members_as_percent_of_their_mean_size": 13.9}, "r²SCAN+rVV10 against rev-vdW-DF2": {"on_each_member's_sign": {"agree": 2, "disagree": 0}, "on_each_pair's_order": {"agree": 1, "disagree": 0}, "mean_difference": 11.8, "mean_absolute_difference_as_percent_of_the_mean_size": 7.2, "mean_absolute_difference_in_changes_between_members_as_percent_of_their_mean_size": 2.5}, "PBE0-D4 against rev-vdW-DF2": {"on_each_member's_sign": {"agree": 2, "disagree": 0}, "on_each_pair's_order": {"agree": 1, "disagree": 0}, "mean_difference": -12.3, "mean_absolute_difference_as_percent_of_the_mean_size": 7.5, "mean_absolute_difference_in_changes_between_members_as_percent_of_their_mean_size": 18.1}}}]}